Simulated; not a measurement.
{"formula": "Gd2NF3", "space_group": "Ibam", "property": "refractive index and optical absorption", "method": {"name": "r²SCAN by independent particles, moved to HSE06's gap, without excitons, local fields, phonons or spin–orbit coupling", "program": "dft", "known_error": "We have no test on magnets, and in our tests on 54 other crystals with direct gaps over 1.2 eV, it missed the refractive index measured below the gap by 3% on average."}, "notes": ["In a magnet one shift for all transitions is crude, and those within an ion's own shell, which colour many such crystals, are missing. r²SCAN misplaces the f levels of Gd, so the transitions from or to them are unreliable.", "The onsets rest on HSE06's gap, which is too narrow in such halides, and leave out excitons, which lower a real edge and so take back part of that error. In our tests on five, that gap lay from 1.5 eV under the measured edge of absorption to 0.3 above it.", "The remaining notes are on the crystal's structure and ground state.", "The gap of a halide in r²SCAN is typically 25 to 35% too narrow, by our tests.", "r²SCAN can choose the wrong magnetic order, or give one to a crystal that really has none."], "values": {"refractive_index_at_long_wavelengths": 1.88, "electronic_permittivity": 3.53, "refractive_index_at_589_nm": 1.92, "refractive_index_at_589_nm_by_polarisation": {"along a": 1.91, "along b": 1.89, "along c": 1.96}, "birefringence_at_long_wavelengths": 0.066, "birefringence_at_589_nm": 0.075, "abbe_number": 31, "onset_of_direct_absorption_at_1_per_μm_eV": 4.66, "onset_above_band_gap_eV": 0.62, "onset_of_direct_absorption_at_10_per_μm_eV": 4.83, "direct_absorption_at_589_nm_per_μm": 0, "efficiency_of_an_ideal_solar_cell_0.5_μm_thick_by_direct_absorption_percent": 0.0}, "structure": {"cell": {"a": 5.804, "b": 10.983, "c": 5.824}, "sites": [["Gd", "8j", 0.2259, 0.1003, 0], ["N", "4a", 0, 0, 0.25], ["F", "4b", 0.5, 0, 0.25], ["F", "8j", 0.0851, 0.2884, 0]], "relaxed_in": "r²SCAN", "starting_structure": "a calculated one, made by putting other elements into a structure from the Materials Project or the Crystallography Open Database and relaxing it with the learned potential PET-OMat"}, "ground_state": {"method": "r²SCAN", "program": "dft", "energy_above_hull_meV_per_atom": 70, "magnetic_order": "antiferromagnetic"}, "notes_on_the_results": {"notes": ["Every transition is moved up by 0.95 eV, which makes the least direct gap 4.13 eV, as in HSE06. The band gap in HSE06 is 4.05 eV, and without phonons nothing is absorbed between the two.", "The transition across r²SCAN's least direct gap, at Γ, is weak: its Kane energy 2|p|²/m is 0.03 eV, as a mean over polarisations (0.00 along a, 0.00 along b and 0.10 along c). The first transition at that point whose mean Kane energy is 1 eV or more lies 2.74 eV higher.", "Direct absorption that is under 1 per μm, but can still matter in a thick piece, begins at the least direct gap of 4.13 eV.", "Some polarisation reaches 1 per μm at 4.61 eV, and at 4.79 eV all of them do, a spread of 0.17 eV. By axis, it is first reached at 4.71 eV along a, 4.79 eV along b and 4.61 eV along c.", "Up to 11 eV, the mean ε₂, smoothed by 0.1 eV, has peaks of 2.5 at 5.5 eV, 4.8 at 6.9 eV, 3.8 at 9.6 eV and 3.9 at 10.8 eV.", "The remaining notes are on the crystal's structure and ground state.", "The crystal lies 70 meV per atom above another structure of this formula, one built by analogy with a form of La₂NF₃, in space group C2/m."]}, "run_times": {"this_property": ["HSE06 single point with band energies (12 atoms, 32 k-points, bands at 2 k-points, spin-polarised): 31 s on 16 vCPUs (AMD EPYC).", "r²SCAN single point with independent-particle optics (12 atoms, 200 k-points, 100-point k-mesh for the optics, 149 bands, k·p interpolation between the k-points, spin-polarised): 3.5 min on 4 vCPUs (Intel Xeon).", "r²SCAN single point with independent-particle optics (12 atoms, 200 k-points, 1 k-point for the optics, 69 empty bands, spin-polarised): 3.7 min on 4 vCPUs (Intel Xeon).", "Together these used 37 vCPU-minutes."]}}